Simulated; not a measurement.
{"title": "Electromigration barriers: the Cu vacancy on CuAl(20-1)", "crystal": {"formula": "CuAl", "structure": "space group C2/m", "space group": "C2/m (12)", "r²SCAN conventional cell's edges in Å, and its angles": [11.975, 4.066, 6.854, 90.0, 124.883, 90.0]}, "face": "A bare cut whose top atoms have shifted to the lowest form that was found within its own cell. The learned potentials PET-MAD and PET-OMat searched each of this plane's 8 cuts for such forms, and DFT relaxed their lowest few. Such a form can have a whole layer shifted, or atoms exchanged. Another cut was the lowest before that search, but in deeper slabs this form lies 0.21 J/m² (about 13% of the plane's surface energy) under it in r²SCAN. There was no search for a wider reconstruction. It has Al and Cu outermost. Those cuts are all between whole layers. A face with only part of its top layer wasn't among them, and can be lower.", "method": "Plane-wave PAW DFT, in a periodic slab of 75 atoms, 7.3 Å thick, with its lowest layers held, about 15 Å of vacuum and a dipole correction, at the perfect crystal's lattice at 0 K, with no spin–orbit coupling or zero-point energy. The learned potential PET-MAD proposed the starting structures, and gives none of the values. Structures and vibrations are r²SCAN's, without spin, with 0.25 eV of Gaussian smearing and k-points about 0.18 Å⁻¹ apart. Energies are single points on an interpolated mesh that is twice as fine, extrapolated from 0.15 eV of smearing to none, each with a search for lower electronic and magnetic states at 0.27 Å⁻¹. PBEsol and RPBE take those structures, scaled to their own volumes of the crystal. The smooth cutoff's middle is 450 eV in r²SCAN and 360 eV in the others. The vibrations of the saddle of hop 7 were run separately, in 6 minutes on an H100, and aren't among its listed runs.", "lab_check": "This method missed its lab check. The main method differed from 11 measured barriers of a metal's own adatom, on faces of Al, Cu, Ir, Rh and W, by 22% on average (9 too high), and gave no value for 1 more. Our limit for passing is 20%. Vacancies, formation energies and compounds' faces are unchecked.", "our_tests": "In r²SCAN, on pure metals, larger slabs moved 47 defects' easiest barriers on average by 5% of their mean size (0.29 eV at most, and 8 by over 10%), their formation energies by 10% (0.22 eV, and 22), and 39 activation energies by 4% (0.28 eV, and 7). Denser k-points moved barriers and activation energies by under 1% on average, and δD's prefactor by up to twofold. Compounds' faces weren't tested so. A search can miss a lower form or route. ", "about": "As this defect travels it carries 1 Cu atom the other way. A migration barrier is the highest saddle of the lowest route found on which the defect advances without end, over the lowest form that has the same atoms, which needn't lie on that route. How much it carries depends on its number too, so the activation energy adds its formation energy, with atoms taken from or given to the bulk. That is an effective energy at 300 °C, with the chemical potentials that the bulk's single defects set at the exact composition. δD is its number per area in equilibrium, with its vibrations' entropy, times its diffusion coefficient and an atom's volume, on a terrace with no steps or thermal expansion. Neither δD nor the activation energy is given where it forms for under 0.15 eV in this slab, since a face with so cheap a defect wouldn't stay in this form. Rates are from classical harmonic transition-state theory, with the forms in equilibrium with each other, and are poor for barriers under about 0.15 eV. All methods use r²SCAN's vibrations of all the free atoms, in which any mode under 0.9 THz counts as that, but for a saddle's unstable one. Diffusion is that of a walk on the listed hops. A hop with no prefactor of its own takes that of r²SCAN's limiting one, and a form with no vibrations of its own takes the entropy of r²SCAN's lowest. The walk's count of parallel paths can be threefold off. The temperatures stand for a working chip, an accelerated test and the hottest step in making its wiring, at zero pressure. The current's force isn't calculated here. Lengths are in Å, volumes in Å³, charges in e and moments in μB. Bader charges are rough, and are left out where the program found their basins unstable.", "search": {"about": "The potential tried hops of near atoms of either element into an empty site, and of two in a chain where one alone fell back. The defect had to stay within about 5 Å across, with at most three further misplaced atoms or empty sites, and no deeper than 1.6 Å. That width left out its displaced neighbours. It sought no saddle over 7 eV. r²SCAN screened the likely hops by single points, and refined the lowest routes by climbing-image elastic bands.", "on the potential": {"forms": 47, "elastic bands": 227}, "in r²SCAN": {"single points": 49, "relaxations": 8, "elastic bands": 8}}, "effective formation energy of its lowest form, eV": {"r²SCAN": 0.05, "PBEsol": -0.02, "RPBE": 0.1, "spread": "0.12 eV, or 217% of their mean size"}, "supercell": [[10.164, -5.9908, 0.0], [10.164, 5.9908, 0.0], [0.0, 0.0, 23.0]], "top layers of the clean face, in r²SCAN": {"Al": {"mean Bader charge": 1.37}, "Cu": {"mean Bader charge": -1.8}}, "forms, with energies over each method's lowest": [{"form": 1, "energy, eV": {"r²SCAN": 0.0, "PBEsol": 0.0, "RPBE": 0.0}, "in r²SCAN": {"parts": [{"part": "Cu vacancy", "site's depth under the top": 0.3, "neighbours": {"Al": "2 at 2.26, 1 at 2.40, 2 at 2.47, 1 at 2.59", "Cu": "1 at 2.85"}, "neighbours in the perfect cell": {"Al": "2 at 2.42, 3 at 2.47, 1 at 2.60", "Cu": "1 at 2.73"}, "neighbours' mean Bader charges": {"Al": 1.06, "Cu": -2.21}}], "structure": {"elements, in order": "Al20Cu15Al20Cu19", "positions": [[14.2296, -3.4002, 6.6967], [14.2296, -0.389, 7.2059], [12.1968, -1.4691, 8.8912], [4.0656, 1.5421, 9.4004], [8.1312, 2.5906, 6.6967], [18.2952, -0.389, 7.2059], [16.2624, -1.4691, 8.8912], [8.1312, 1.5421, 9.4004], [12.1968, 2.5906, 6.6967], [2.0328, -0.389, 7.2059], [10.164, 4.5217, 8.8912], [12.1968, 1.5421, 9.4004], [6.0984, -3.4002, 6.6967], [6.0984, -0.389, 7.2059], [4.0656, -1.4691, 8.8912], [16.2624, 1.5421, 9.4004], [10.164, -3.4002, 6.6967], [10.164, -0.389, 7.2059], [8.1312, -1.4691, 8.8912], [10.164, -4.4487, 9.4004], [12.1968, -1.9161, 6.5], [12.1968, -3.9244, 8.0486], [2.0328, 0.0581, 9.5971], [16.2624, -1.9161, 6.5], [6.0984, 2.0664, 8.0486], [6.0984, 0.0581, 9.5971], [10.164, 4.0747, 6.5], [10.164, 2.0664, 8.0486], [10.164, 0.0581, 9.5971], [4.0656, -1.9161, 6.5], [14.2296, 2.0664, 8.0486], [14.2296, 0.0581, 9.5971], [8.1312, -1.9161, 6.5], [8.1312, -3.9244, 8.0486], [18.2952, 0.0581, 9.5971], [14.2275, -1.9694, 10.9639], [2.0327, 0.5683, 12.2676], [12.1968, -2.6448, 12.9419], [4.0482, -0.0877, 13.8226], [8.1325, 4.0282, 10.972], [6.1058, 0.6267, 12.2039], [6.1273, 3.3263, 12.9551], [8.0908, -0.1248, 13.8027], [12.1965, 4.0424, 10.9701], [10.1533, 0.6169, 12.2342], [10.313, 3.3955, 12.9339], [12.1967, -0.1037, 13.7932], [6.097, -1.9625, 10.9721], [14.2403, 0.6169, 12.2342], [14.0805, 3.3954, 12.934], [16.3028, -0.1248, 13.8027], [10.1661, -1.9694, 10.9639], [18.2877, 0.6268, 12.2039], [8.1021, -2.6646, 12.9552], [10.1813, 5.9032, 13.823], [12.1967, -3.4898, 10.5696], [12.1968, -0.4145, 11.1277], [4.0646, 2.0189, 12.4054], [6.0995, 2.5422, 10.5362], [16.2505, -0.4101, 11.1242], [8.1636, 2.0302, 12.4072], [6.0155, -1.5072, 13.5248], [10.1554, 2.5284, 10.5486], [10.1714, 5.5681, 11.1548], [12.1967, 1.9608, 12.2461], [10.1444, -1.4845, 13.526], [14.2381, 2.5286, 10.5486], [4.0578, -0.423, 11.1548], [16.23, 2.0301, 12.4071], [14.2491, -1.4843, 13.5261], [8.13, -3.4485, 10.5361], [8.1431, -0.4102, 11.1243], [10.1649, -3.9718, 12.4056], [8.214, 4.4837, 13.5244]]}}}, {"form": 2, "energy, eV": {"r²SCAN": 0.41, "PBEsol": 0.4, "RPBE": 0.31}, "in r²SCAN": {"parts": [{"part": "Cu vacancy", "site's depth under the top": 0.3}, {"part": "Al on Cu's site", "site's depth under the top": 0.3}, {"part": "Cu on Al's site", "site's depth under the top": 0.0}], "the parts' distances from each other, from an antisite's lattice site": [4.07, 2.47, 2.47]}}, {"form": 3, "energy, eV": {"r²SCAN": 0.48, "PBEsol": 0.48, "RPBE": 0.35}, "in r²SCAN": {"parts": [{"part": "Cu vacancy", "site's depth under the top": 1.4}]}}, {"form": 4, "energy, eV": {"r²SCAN": 0.49, "PBEsol": 0.52, "RPBE": 0.35}, "in r²SCAN": {"parts": [{"part": "Al vacancy", "site's depth under the top": 0.0}, {"part": "Al on Cu's site", "site's depth under the top": 0.3}], "the parts' distances from each other, from an antisite's lattice site": [2.47]}}, {"form": 5, "energy, eV": {"r²SCAN": 0.54, "PBEsol": 0.54, "RPBE": 0.48}, "in r²SCAN": {"parts": [{"part": "Al vacancy", "site's depth under the top": 0.0}, {"part": "Al on Cu's site", "site's depth under the top": 0.3}, {"part": "Al on Cu's site", "site's depth under the top": 0.3}, {"part": "Cu on Al's site", "site's depth under the top": 0.9}], "the parts' distances from each other, from an antisite's lattice site": [2.47, 2.47, 2.69, 4.07, 2.42, 2.42]}}, {"form": 6, "energy, eV": {"r²SCAN": 0.58, "PBEsol": 0.55, "RPBE": 0.45}, "in r²SCAN": {"parts": [{"part": "Al vacancy", "site's depth under the top": 0.9}, {"part": "Al on Cu's site", "site's depth under the top": 0.3}, {"part": "Al on Cu's site", "site's depth under the top": 0.3}, {"part": "Cu on Al's site", "site's depth under the top": 0.0}], "the parts' distances from each other, from an antisite's lattice site": [2.42, 2.42, 2.69, 4.07, 2.47, 2.47], "other atoms far off any site, with that distance": [["Al", 0.72], ["Al", 0.72]]}}, {"form": 7, "energy, eV": {"r²SCAN": 0.58, "PBEsol": 0.57, "RPBE": 0.52}, "in r²SCAN": {"parts": [{"part": "Cu vacancy", "site's depth under the top": 0.3}, {"part": "Al on Cu's site", "site's depth under the top": 0.3}, {"part": "Cu on Al's site", "site's depth under the top": 0.9}], "the parts' distances from each other, from an antisite's lattice site": [4.07, 2.42, 2.42]}}, {"form": 8, "energy, eV": {"r²SCAN": 1.02, "PBEsol": 1.02, "RPBE": 0.74}, "in r²SCAN": {"parts": [{"part": "Cu vacancy", "site's depth under the top": 1.4}, {"part": "Cu vacancy", "site's depth under the top": 0.3}, {"part": "Cu adatom", "height over the top": 0.49, "straight beneath": "no atom", "neighbours": {"Al": "1 at 2.35, 1 at 2.40, 1 at 2.44, 1 at 2.50", "Cu": "1 at 2.67"}}], "the parts' distances from each other": [4.2, 2.95, 2.8]}}], "hops, with energies likewise": [{"hop": 1, "from form": 2, "to form": 6, "moves": ["Al goes 1.44 Å, from Al's site to Cu's site"], "saddle, eV": {"r²SCAN": 0.59, "PBEsol": 0.54, "RPBE": 0.46}}, {"hop": 2, "from form": 4, "to form": 1, "moves": ["Al goes 2.44 Å, from Cu's site to Al's site"], "saddle, eV": {"r²SCAN": 0.63, "PBEsol": 0.62, "RPBE": 0.48}}, {"hop": 3, "from form": 7, "to form": 5, "moves": ["Al goes 2.0 Å, from Al's site to Cu's site"], "saddle, eV": {"r²SCAN": 0.68, "PBEsol": 0.64, "RPBE": 0.6}}, {"hop": 4, "from form": 2, "to form": 4, "moves": ["Cu goes 2.55 Å, from Al's site to Cu's site", "Al swings aside and back"], "saddle, eV": {"r²SCAN": 0.86, "PBEsol": 0.81, "RPBE": 0.65}, "r²SCAN Vineyard prefactor from form 1, THz": 19.0}, {"hop": 5, "from form": 1, "to form": 7, "moves": ["Cu goes 2.29 Å, from Cu's site to Al's site", "Al goes 2.14 Å, from Al's site to Cu's site"], "saddle, eV": {"r²SCAN": 0.89, "PBEsol": 0.84, "RPBE": 0.73}, "r²SCAN Vineyard prefactor from form 1, THz": 8.8}, {"hop": 6, "from form": 1, "to form": 8, "moves": ["Cu goes 2.95 Å, from Cu's site to off the sites"], "saddle, eV": {"r²SCAN": 1.43, "PBEsol": 1.41, "RPBE": 1.08}}, {"hop": 7, "from form": 8, "to form": 3, "moves": ["Cu goes 2.81 Å, from off the sites to Cu's site"], "saddle, eV": {"r²SCAN": 1.49, "PBEsol": 1.46, "RPBE": 1.09}, "r²SCAN Vineyard prefactor from form 1, THz": 7.1}, {"hop": 8, "from form": 3, "to form": 1, "moves": ["Cu goes 2.94 Å, from Cu's site to Cu's site"], "saddle, eV": {"r²SCAN": 1.64, "PBEsol": 1.56, "RPBE": 1.25}, "r²SCAN Vineyard prefactor from form 1, THz": 94.0}], "directions": {"along [0-10]": {"the hops in one period of r²SCAN's route, each in some orientation and sense": [4, 2, 2, 4, 1, 1], "limiting hop": {"r²SCAN": 4, "PBEsol": 4, "RPBE": 4}, "migration barrier, eV": {"r²SCAN": 0.86, "PBEsol": 0.81, "RPBE": 0.65, "spread": "0.20 eV, or 26% of their mean size"}, "rates": {"r²SCAN unstable mode, i THz": 1.5, "r²SCAN Vineyard prefactor from form 1, in the fixed cell, THz": 19.0, "log10 of the passages over one such saddle each way, per second, over the number of defects in the lowest form": {"100 °C": {"r²SCAN": 1.7, "PBEsol": 2.3, "RPBE": 4.4, "spread": 2.7}, "300 °C": {"r²SCAN": 5.8, "PBEsol": 6.1, "RPBE": 7.5, "spread": 1.7}, "400 °C": {"r²SCAN": 6.9, "PBEsol": 7.2, "RPBE": 8.4, "spread": 1.5}}}, "log10 of the defect's own diffusion coefficient at 300 °C, in cm²/s": {"r²SCAN": -9.2, "PBEsol": -8.9, "RPBE": -7.5}, "limiting saddle, in r²SCAN": {"moving atoms": [{"element": "Cu", "off the straight line": 0.02, "neighbours": {"Al": "2 at 2.37, 1 at 2.66, 1 at 2.75, 1 at 2.82", "Cu": "1 at 2.57"}}, {"element": "Al", "off the straight line": 0.74, "neighbours": {"Cu": "2 at 2.37, 1 at 2.56, 1 at 2.77", "Al": "1 at 2.56, 1 at 2.64"}}], "structure": {"elements, in order": "Al20Cu15Al20Cu19", "positions": [[14.2296, -3.4002, 6.6967], [14.2296, -0.389, 7.2059], [12.1968, -1.4691, 8.8912], [4.0656, 1.5421, 9.4004], [8.1312, 2.5906, 6.6967], [18.2952, -0.389, 7.2059], [16.2624, -1.4691, 8.8912], [8.1312, 1.5421, 9.4004], [12.1968, 2.5906, 6.6967], [2.0328, -0.389, 7.2059], [10.164, 4.5217, 8.8912], [12.1968, 1.5421, 9.4004], [6.0984, -3.4002, 6.6967], [6.0984, -0.389, 7.2059], [4.0656, -1.4691, 8.8912], [16.2624, 1.5421, 9.4004], [10.164, -3.4002, 6.6967], [10.164, -0.389, 7.2059], [8.1312, -1.4691, 8.8912], [10.164, -4.4487, 9.4004], [12.1968, -1.9161, 6.5], [12.1968, -3.9244, 8.0486], [2.0328, 0.0581, 9.5971], [16.2624, -1.9161, 6.5], [6.0984, 2.0664, 8.0486], [6.0984, 0.0581, 9.5971], [10.164, 4.0747, 6.5], [10.164, 2.0664, 8.0486], [10.164, 0.0581, 9.5971], [4.0656, -1.9161, 6.5], [14.2296, 2.0664, 8.0486], [14.2296, 0.0581, 9.5971], [8.1312, -1.9161, 6.5], [8.1312, -3.9244, 8.0486], [18.2952, 0.0581, 9.5971], [14.2038, -1.965, 10.8988], [2.0448, 0.6567, 12.1527], [12.1636, -2.6641, 12.9545], [2.5327, -1.4918, 13.6024], [8.1512, 4.0046, 10.9404], [6.0987, 0.7184, 12.083], [6.1215, 3.3323, 12.9382], [7.853, -0.2243, 13.7433], [12.1776, 3.9881, 10.9191], [10.1773, 0.6278, 12.2959], [10.2429, 3.3389, 12.9272], [12.1834, -0.1524, 13.8297], [6.0859, -1.8984, 11.136], [14.2079, 0.5219, 12.1475], [14.6132, 2.8206, 13.3828], [16.263, -0.105, 13.7886], [10.1656, -1.9719, 10.973], [18.345, 0.5563, 12.2244], [8.0076, -2.7231, 12.9625], [10.297, 5.8462, 13.814], [12.1872, -3.4298, 10.5139], [12.176, -0.406, 11.1207], [4.0594, 2.0505, 12.2516], [6.1027, 2.6015, 10.5014], [16.2705, -0.4921, 11.1222], [8.1695, 2.0171, 12.3911], [5.1283, -0.9023, 13.5142], [10.1576, 2.51, 10.5393], [10.1689, 5.5541, 11.1403], [12.3085, 2.0662, 12.5591], [10.0305, -1.5051, 13.5267], [14.2364, 2.587, 10.648], [4.0245, -0.4476, 11.2375], [16.3282, 1.8414, 12.0812], [14.2277, -1.5312, 13.5022], [8.1376, -3.4479, 10.5486], [8.1605, -0.4246, 11.1332], [10.1473, -3.9848, 12.4183], [8.2019, 4.4882, 13.546]]}}}, "across [0-10]": {"the hops in one period of r²SCAN's route, each in some orientation and sense": [8, 6, 7], "limiting hop": {"r²SCAN": 8, "PBEsol": 8, "RPBE": 8}, "migration barrier, eV": {"r²SCAN": 1.64, "PBEsol": 1.56, "RPBE": 1.25, "spread": "0.39 eV, or 27% of their mean size"}, "rates": {"r²SCAN unstable mode, i THz": 3.2, "r²SCAN Vineyard prefactor from form 1, in the fixed cell, THz": 94.0, "log10 of the passages over one such saddle each way, per second, over the number of defects in the lowest form": {"100 °C": {"r²SCAN": -8.2, "PBEsol": -7.0, "RPBE": -2.9, "spread": 5.3}, "300 °C": {"r²SCAN": -0.5, "PBEsol": 0.3, "RPBE": 3.0, "spread": 3.5}, "400 °C": {"r²SCAN": 1.7, "PBEsol": 2.3, "RPBE": 4.6, "spread": 2.9}}}, "log10 of the defect's own diffusion coefficient at 300 °C, in cm²/s": {"r²SCAN": -15.0, "PBEsol": -14.4, "RPBE": -11.6}, "limiting saddle, in r²SCAN": {"moving atoms": [{"element": "Cu", "off the straight line": 0.89, "neighbours": {"Al": "2 at 2.33, 1 at 2.75"}, "Bader charge": -0.99}], "structure": {"elements, in order": "Al20Cu15Al20Cu19", "positions": [[14.2296, -3.4002, 6.6967], [14.2296, -0.389, 7.2059], [12.1968, -1.4691, 8.8912], [4.0656, 1.5421, 9.4004], [8.1312, 2.5906, 6.6967], [18.2952, -0.389, 7.2059], [16.2624, -1.4691, 8.8912], [8.1312, 1.5421, 9.4004], [12.1968, 2.5906, 6.6967], [2.0328, -0.389, 7.2059], [10.164, 4.5217, 8.8912], [12.1968, 1.5421, 9.4004], [6.0984, -3.4002, 6.6967], [6.0984, -0.389, 7.2059], [4.0656, -1.4691, 8.8912], [16.2624, 1.5421, 9.4004], [10.164, -3.4002, 6.6967], [10.164, -0.389, 7.2059], [8.1312, -1.4691, 8.8912], [10.164, -4.4487, 9.4004], [12.1968, -1.9161, 6.5], [12.1968, -3.9244, 8.0486], [2.0328, 0.0581, 9.5971], [16.2624, -1.9161, 6.5], [6.0984, 2.0664, 8.0486], [6.0984, 0.0581, 9.5971], [10.164, 4.0747, 6.5], [10.164, 2.0664, 8.0486], [10.164, 0.0581, 9.5971], [4.0656, -1.9161, 6.5], [14.2296, 2.0664, 8.0486], [14.2296, 0.0581, 9.5971], [8.1312, -1.9161, 6.5], [8.1312, -3.9244, 8.0486], [18.2952, 0.0581, 9.5971], [14.2297, -2.0673, 11.2053], [2.1094, 0.6794, 12.1419], [12.1178, -2.7152, 12.8796], [4.0656, 0.098, 13.8491], [8.1697, 4.0359, 10.956], [6.0217, 0.6794, 12.1418], [6.1773, 3.2753, 12.8797], [8.1224, -0.0857, 13.7625], [12.1745, 4.0179, 10.9629], [10.2067, 0.611, 12.2472], [10.1716, 3.3471, 12.9488], [12.3787, -0.2598, 13.7734], [6.1207, -1.9727, 10.9629], [14.2295, 0.6422, 12.135], [14.2296, 3.3807, 12.9717], [16.0799, -0.2603, 13.7733], [10.1254, -1.9549, 10.9561], [18.2524, 0.611, 12.2471], [8.1234, -2.6437, 12.9486], [10.1726, 5.9049, 13.7624], [12.1791, -3.414, 10.4997], [12.2122, -0.4787, 11.1369], [12.2185, 4.5891, 13.5009], [6.1161, 2.5767, 10.4996], [16.247, -0.4787, 11.137], [8.1566, 1.9819, 12.2921], [6.0767, -1.4016, 13.5008], [10.1726, 2.5143, 10.546], [10.1717, 5.5877, 11.1314], [12.2109, 2.0127, 12.4169], [10.1771, -1.4593, 13.5384], [14.2295, 2.5819, 10.5523], [4.0655, -0.4874, 11.1582], [16.2482, 2.0126, 12.4156], [14.2295, -2.8044, 13.8571], [8.1225, -3.4766, 10.546], [8.1234, -0.4031, 11.1314], [10.1385, -4.0088, 12.2924], [8.1178, 4.5315, 13.5381]]}}}}, "for reference, copper's vacancy on (111), calculated alike": {"migration barrier, eV": {"r²SCAN": 0.74, "PBEsol": 0.75, "RPBE": 0.63}, "activation energy, with its formation, eV": {"r²SCAN": 1.61, "PBEsol": 1.68, "RPBE": 1.35}}, "doubts": ["Some of these results are doubtful; see the notes after them."], "notes_on_the_results": {"doubts": ["In r²SCAN the Cu vacancy on (20-1) forms for under 0.15 eV, so in equilibrium this face wouldn't stay in this form."]}, "run_times": ["r²SCAN relaxation of the crystal, and its stresses in each functional, in the DFT code (10 atoms): 344 s on 16 vCPUs (AMD EPYC).", "r²SCAN relaxation of the clean face in the DFT code (15 atoms): 17 s on 16 vCPUs (AMD EPYC).", "r²SCAN relaxation, 3 runs (74 to 75 atoms): 12 to 16 s each on one H100.", "r²SCAN single point, with a search for lower electronic states, in the DFT code (75 atoms): 23 s on one H100.", "PBEsol single point, with a search for lower electronic states, in the DFT code, 17 runs (74 to 75 atoms): 94 to 439 s each on 16 vCPUs (AMD EPYC, Intel Xeon).", "RPBE single point, with a search for lower electronic states, in the DFT code, 17 runs (74 to 75 atoms): 115 to 354 s each on 16 vCPUs (AMD EPYC, Intel Xeon).", "r²SCAN vibrations in the DFT code (75 atoms): 2,303 s on 16 vCPUs (Intel Xeon).", "search for forms and paths on a learned potential (74 atoms): 1,154 s on 16 vCPUs (AMD EPYC).", "r²SCAN single points on proposed structures in the DFT code, 9 runs (74 atoms): 51 to 658 s each on 16 vCPUs (AMD EPYC, Intel Xeon).", "r²SCAN relaxation, 6 runs (74 atoms): 47 to 154 s each on 16 vCPUs (AMD EPYC, Intel Xeon).", "r²SCAN climbing-image elastic band in the DFT code, 4 runs (74 atoms): 308 to 1,622 s each on 16 vCPUs (AMD EPYC, Intel Xeon).", "r²SCAN climbing-image elastic band in the DFT code, 4 runs (74 atoms): 21 to 35 s each on one H100.", "r²SCAN single point, with a search for lower electronic states, in the DFT code, 16 runs (74 atoms): 214 to 754 s each on 16 vCPUs (AMD EPYC, Intel Xeon).", "r²SCAN vibrations, for some of the atoms, in the DFT code, 10 runs (74 atoms): 2,340 to 8,799 s each on 16 vCPUs (AMD EPYC, Intel Xeon)."]}